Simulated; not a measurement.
{"material": "Cmcm Nb₂B₃(010) on I-4 Ni₃P(110)", "family": "joints between two conductors", "design": {"substrate": "Ni3P", "film": "Nb2B3", "fit": 1}, "method": "One abrupt interface between two stoichiometric slabs in vacuum, at 0 K, with the film strained to the substrate. Indices are on the axes of each space group's standard setting. Each crystal was relaxed beforehand in r²SCAN+rVV10 in VASP. The learned potential PET-MAD ranked its faces and endings, and with D3 chose the arrangement, and but for magnetic metals and some other magnets set the film's thinning and inner displacements and each slab's far face, which DFT holds as they are. r²SCAN+rVV10 in our DFT code (PAW, 480 eV, dipole correction) relaxed up to 6 Å on each side of the interface, and the same atoms of each slab alone, for up to three pairs of endings. The values are those of the pair with the highest work of separation less the cost of its two cuts, which is the potential's less what the bare slabs gain in DFT.", "check_against_measurements": {"summary": "The works were compared with published values for 30 pairs. The 6 pairs of solid elements, whose values rest on estimated surface energies, were 0.27 J/m² off (root mean square), but the 24 of a metal on a carbide, nitride or boride, mostly measured as liquid drops and then raised by 28% (the median by which the solid metals' calculated surface energies exceed their liquids' measured surface tensions), were 1.3 J/m² too high on average, and their differences hardly beat predicting none (1.15 against 1.26 J/m²). The work functions of 41 faces, nearly all of elements, were 0.31 eV off, and 0.11 eV too low on average. Works between other compounds, and the distance, are unchecked. About a fifth of the library was added after this comparison: most of its magnets, ordered alloys and semimetals, every crystal of over 24 atoms, and those with Pr, Nd or a noble gas.", "properties": {"work of separation": {"bar": "missed, with an error in a change of 1.18 J/m², against a bar of 0.45 and 1.44 for predicting no change", "least_change_taken_as_resolved": "1.45 J/m²"}, "contact potential": {"bar": "missed, with an error in a change of 0.41 eV, against a bar of 0.30 and 0.82 for predicting no change", "least_change_taken_as_resolved": "0.45 eV"}}}, "warnings": ["Nothing tests how far the two crystals would react in time, or whether this interface could be grown. Other faces, endings or oxygen contents can give very different values."], "substrate": {"formula": "Ni3P", "space_group": "I-4", "lattice_lengths_A": [8.844, 8.844, 4.317], "face": "(110)", "cells_in_the_ending": 1, "outer_planes_before_relaxing": "Ni₂, NiP at 0.4 Å, P at 1.0 Å, Ni at 1.3 Å", "on_the_relaxed_bare_face": "each element's outermost atom lies at a depth of 0.0 Å for Ni and 0.1 Å for P", "bare_work_function_eV": 4.89}, "film": {"formula": "Nb2B3", "space_group": "Cmcm", "lattice_lengths_A": [3.302, 19.476, 3.123], "face": "(010)", "cells_in_the_ending": 1, "outer_planes_before_relaxing": "Nb, B at 0.7 Å, B at 1.7 Å, Nb at 2.6 Å", "on_the_relaxed_bare_face": "each element's outermost atom lies at a depth of 0.0 Å for Nb and 0.7 Å for B", "note": "The lattice lengths are the unstrained crystal's, and the bare levels the strained film's.", "bare_work_function_eV": 4.22}, "fit": "8 cells of Nb₂B₃(010) on 3 of Ni₃P(110), with [10-1] along [1-13], in 81.0 Å² and 256 atoms; the film is strained by +0.1% and −1.9% in the plane and +0.6% along its normal", "values": {"work_of_separation_J_per_m2": 3.91, "shortest_distance_across_A": 2.31, "contact_potential_eV": -0.67}, "standard_errors": {}, "definitions": {"work_of_separation_J_per_m2": "The energy to part the interface into two relaxed slabs, with the film still strained.", "shortest_distance_across_A": "The shortest distance between an atom of the substrate and one of the film.", "contact_potential_eV": "The film's work function less the substrate's, on the bare faces that join."}, "search": ["the learned potential PET-MAD, with D3's dispersion, relaxed 32 placings, and has a work of separation of 4.20 J/m² for this one", "Ni₃P ends, before relaxing and in one cell of its face, in Ni₂, NiP at 0.4 Å, P at 1.0 Å, Ni at 1.3 Å", "Nb₂B₃ ends, before relaxing and in one cell of its face, in Nb, B at 0.7 Å, B at 1.7 Å, Nb at 2.6 Å"], "other_endings": [], "bonding": "shortest distance across 2.31 Å (B–Ni, the film's atom first); contacts within 1.17 times their covalent radii and 0.7 Å of both atoms' shortest: B–Ni 1.2 per nm² at 2.31 Å, Nb–Ni 29.6 per nm² at 2.48–3.23 Å, Nb–P 8.6 per nm² at 2.52–2.99 Å", "structure": {"cell_A": [[6.475, 6.254, 0.0], [-6.475, 6.254, 0.0], [0.0, 0.0, 44.8]], "symbols": "Ni Ni P Ni P Ni Ni Ni Ni Ni Ni P Ni P Ni Ni Ni Ni P Ni P Ni Ni Ni Ni Ni Ni P Ni P Ni Ni Ni Ni P Ni P Ni Ni Ni Ni Ni Ni P Ni P Ni Ni Ni Ni P Ni P Ni Ni Ni Ni Ni Ni P Ni P Ni Ni Ni Ni P Ni P Ni Ni Ni Ni Ni Ni P Ni P Ni Ni Ni Ni P Ni P Ni Ni Ni Ni Ni Ni P Ni P Ni Ni Nb B B Nb B B Nb B B Nb Nb B B Nb B B Nb B B Nb Nb B B Nb B B Nb B B Nb Nb B B Nb B B Nb B B Nb Nb B B Nb B B Nb B B Nb Nb B B Nb B B Nb B B Nb Nb B B Nb B B Nb B B Nb Nb B B Nb B B Nb B B Nb Nb B B Nb B B Nb B B Nb Nb B B Nb B B Nb B B Nb Nb B B Nb B B Nb B B Nb Nb B B Nb B B Nb B B Nb Nb B B Nb B B Nb B B Nb Nb B B Nb B B Nb B B Nb Nb B B Nb B B Nb B B Nb Nb B B Nb B B Nb B B Nb", "substrate_atoms": 96, "positions_from_the_learned_potential_A": [[-5.28, 5.36, 7.18], [2.18, 9.21, 7.22], [-3.13, 4.74, 7.35], [1.1, 6.92, 7.46], [-1.04, 7.45, 7.77], [0.1, 9.29, 8.25], [0.01, 11.84, 9.25], [-4.33, 4.32, 9.31], [2.15, 8.19, 9.61], [-0.01, 6.96, 9.74], [0.04, 9.59, 10.64], [-3.32, 5.22, 10.97], [-5.48, 5.62, 11.55], [-1.0, 7.9, 11.5], [2.14, 9.71, 11.87], [1.18, 7.3, 11.92], [-3.15, 5.22, 13.24], [-0.01, 9.09, 13.23], [1.16, 10.89, 13.64], [-1.19, 6.93, 13.6], [1.0, 7.32, 14.15], [2.21, 9.2, 14.5], [-4.35, 5.61, 15.41], [-0.05, 10.58, 15.5], [-0.1, 8.22, 15.8], [2.19, 6.97, 15.89], [2.09, 9.55, 16.86], [0.96, 11.34, 17.29], [-3.36, 5.61, 17.74], [1.03, 7.83, 17.59], [-0.21, 9.69, 18.3], [-0.86, 6.97, 18.36], [3.35, 5.36, 7.18], [-2.14, 9.21, 7.22], [-0.97, 10.99, 7.35], [-3.21, 6.92, 7.46], [1.12, 1.2, 7.77], [2.26, 3.03, 8.25], [2.17, 5.59, 9.25], [4.3, 4.32, 9.31], [-2.17, 8.19, 9.61], [-4.33, 6.96, 9.74], [2.2, 3.34, 10.64], [5.31, 5.22, 10.97], [3.16, 5.62, 11.55], [1.16, 1.64, 11.5], [-2.18, 9.71, 11.87], [-3.14, 7.3, 11.92], [-0.97, 11.48, 13.22], [2.14, 2.83, 13.25], [3.33, 4.63, 13.61], [-5.49, 6.93, 13.59], [-3.31, 7.3, 14.2], [-2.12, 9.18, 14.5], [4.32, 5.59, 15.35], [2.15, 4.35, 15.48], [-4.31, 8.25, 15.84], [-2.11, 6.9, 16.02], [-2.12, 9.58, 16.84], [3.25, 5.17, 17.23], [5.35, 5.76, 17.71], [-3.11, 7.84, 17.71], [2.47, 3.54, 18.5], [-5.22, 7.2, 17.85], [-0.96, 5.36, 7.18], [0.02, 2.96, 7.22], [1.19, 4.74, 7.35], [5.42, 6.92, 7.46], [3.28, 7.45, 7.77], [-2.06, 3.03, 8.25], [-2.15, 5.59, 9.25], [-0.02, 4.32, 9.31], [-0.01, 1.93, 9.61], [4.3, 6.96, 9.74], [-2.12, 3.34, 10.64], [0.99, 5.22, 10.97], [-1.16, 5.62, 11.55], [3.32, 7.9, 11.5], [-0.02, 3.45, 11.87], [-0.98, 1.04, 11.92], [1.18, 5.22, 13.22], [-2.16, 2.84, 13.24], [-0.99, 4.62, 13.62], [3.16, 6.93, 13.58], [5.31, 7.35, 14.16], [0.03, 2.96, 14.62], [-0.02, 5.58, 15.35], [-2.22, 4.32, 15.49], [4.28, 8.17, 15.91], [-0.0, 0.67, 15.88], [0.3, 3.28, 17.09], [-1.1, 5.07, 17.27], [1.1, 5.57, 17.56], [-0.95, 1.68, 17.83], [-2.28, 3.39, 17.86], [3.08, 7.15, 18.23], [-0.61, 3.65, 37.62], [1.01, 2.09, 36.91], [1.01, 3.65, 35.97], [-0.61, 2.09, 35.05], [1.01, 3.65, 34.16], [1.01, 2.09, 33.26], [-0.61, 3.65, 32.38], [1.01, 2.09, 31.47], [1.01, 3.65, 30.5], [-0.61, 2.09, 29.77], [1.01, 3.65, 27.91], [-0.61, 2.09, 27.17], [-0.61, 3.65, 26.2], [1.01, 2.09, 25.29], [-0.6, 3.66, 24.41], [-0.6, 2.09, 23.53], [-2.22, 3.66, 22.64], [-0.6, 2.09, 21.76], [-0.61, 3.67, 20.86], [-2.18, 2.12, 20.08], [2.63, 6.78, 37.62], [4.25, 5.21, 36.91], [4.25, 6.78, 35.97], [2.63, 5.22, 35.05], [4.25, 6.78, 34.16], [4.25, 5.22, 33.26], [2.63, 6.78, 32.38], [4.25, 5.22, 31.47], [4.25, 6.78, 30.5], [2.63, 5.22, 29.77], [4.25, 6.78, 27.91], [2.63, 5.22, 27.17], [2.63, 6.78, 26.2], [4.25, 5.22, 25.29], [2.63, 6.77, 24.41], [2.63, 5.21, 23.5], [1.01, 6.78, 22.61], [2.63, 5.21, 21.66], [2.65, 6.77, 20.78], [0.98, 5.23, 19.97], [5.87, 6.78, 37.62], [1.01, 11.47, 36.91], [-5.46, 6.78, 35.97], [-0.61, 11.47, 35.05], [-5.46, 6.78, 34.16], [1.01, 11.47, 33.26], [5.87, 6.78, 32.38], [1.01, 11.47, 31.47], [-5.47, 6.78, 30.5], [-0.61, 11.47, 29.77], [-5.47, 6.78, 27.91], [-0.61, 11.47, 27.17], [5.87, 6.78, 26.2], [1.01, 11.47, 25.29], [5.87, 6.77, 24.41], [-0.61, 11.46, 23.5], [4.25, 6.76, 22.62], [-0.6, 11.45, 21.66], [5.87, 6.76, 20.85], [4.25, 5.18, 19.94], [-3.85, 6.78, 37.62], [-2.23, 5.21, 36.91], [-2.23, 6.78, 35.97], [-3.84, 5.22, 35.05], [-2.23, 6.78, 34.16], [-2.23, 5.22, 33.26], [-3.84, 6.78, 32.38], [-2.23, 5.22, 31.47], [-2.23, 6.78, 30.5], [-3.85, 5.22, 29.77], [-2.23, 6.78, 27.91], [-3.85, 5.22, 27.17], [-3.85, 6.78, 26.2], [-2.23, 5.22, 25.29], [-3.84, 6.78, 24.41], [-3.85, 5.22, 23.51], [-5.46, 6.77, 22.62], [-3.85, 5.22, 21.7], [-3.85, 6.78, 20.83], [-5.44, 5.27, 19.91], [2.63, 3.65, 37.62], [-2.23, 8.34, 36.91], [-2.23, 9.91, 35.97], [-3.84, 8.34, 35.05], [-2.23, 9.91, 34.16], [-2.23, 8.34, 33.26], [2.63, 3.65, 32.38], [-2.23, 8.34, 31.47], [-2.23, 9.91, 30.5], [-3.85, 8.34, 29.77], [-2.23, 9.91, 27.91], [-3.85, 8.34, 27.17], [2.63, 3.65, 26.2], [-2.23, 8.34, 25.29], [2.63, 3.65, 24.4], [-3.85, 8.35, 23.51], [1.02, 3.66, 22.62], [-3.86, 8.35, 21.69], [2.6, 3.65, 20.73], [0.93, 2.08, 20.02], [-0.61, 9.9, 37.62], [1.01, 8.34, 36.91], [1.01, 9.91, 35.97], [-0.61, 8.34, 35.05], [1.01, 9.91, 34.16], [1.01, 8.34, 33.26], [-0.61, 9.91, 32.38], [1.01, 8.34, 31.47], [1.01, 9.91, 30.5], [-0.61, 8.34, 29.77], [1.01, 9.91, 27.91], [-0.61, 8.34, 27.17], [-0.61, 9.91, 26.2], [1.01, 8.34, 25.29], [-0.61, 9.91, 24.4], [-0.61, 8.35, 23.5], [-2.23, 9.91, 22.6], [-0.6, 8.35, 21.68], [-0.58, 9.91, 20.71], [-2.24, 8.38, 20.0], [2.63, 9.9, 37.62], [4.25, 8.34, 36.91], [-2.23, 3.65, 35.97], [2.63, 8.34, 35.05], [-2.23, 3.65, 34.16], [4.25, 8.34, 33.26], [2.63, 9.91, 32.38], [4.25, 8.34, 31.47], [-2.23, 3.65, 30.5], [2.63, 8.34, 29.77], [-2.23, 3.65, 27.91], [2.63, 8.34, 27.17], [2.63, 9.91, 26.2], [4.25, 8.34, 25.29], [2.62, 9.91, 24.41], [2.63, 8.34, 23.52], [1.01, 9.91, 22.6], [2.64, 8.34, 21.73], [2.63, 9.91, 20.84], [1.07, 8.32, 20.02], [-0.61, 6.78, 37.62], [1.01, 5.21, 36.91], [1.01, 6.78, 35.97], [-0.61, 5.22, 35.05], [1.01, 6.78, 34.16], [1.01, 5.22, 33.26], [-0.61, 6.78, 32.38], [1.01, 5.22, 31.47], [1.01, 6.78, 30.5], [-0.61, 5.22, 29.77], [1.01, 6.78, 27.91], [-0.61, 5.22, 27.17], [-0.61, 6.78, 26.2], [1.01, 5.22, 25.29], [-0.61, 6.78, 24.41], [-0.61, 5.22, 23.51], [-2.22, 6.79, 22.6], [-0.61, 5.24, 21.7], [-0.62, 6.79, 20.75], [-2.23, 5.17, 19.99]], "relaxed_positions_A": [[-5.28, 5.36, 7.18], [2.18, 9.21, 7.22], [-3.13, 4.74, 7.35], [1.1, 6.92, 7.46], [-1.04, 7.45, 7.77], [0.1, 9.29, 8.25], [0.01, 11.84, 9.25], [-4.33, 4.32, 9.31], [2.15, 8.19, 9.61], [-0.01, 6.96, 9.74], [0.04, 9.59, 10.64], [-3.32, 5.22, 10.97], [-5.48, 5.62, 11.55], [-1.0, 7.9, 11.5], [2.14, 9.71, 11.87], [1.18, 7.3, 11.92], [-3.16, 5.23, 13.25], [-0.0, 9.08, 13.24], [1.15, 10.9, 13.65], [-1.19, 6.93, 13.61], [1.02, 7.31, 14.17], [2.21, 9.2, 14.52], [-4.36, 5.62, 15.42], [-0.05, 10.58, 15.51], [-0.08, 8.22, 15.81], [2.2, 6.98, 15.95], [2.11, 9.51, 16.92], [0.98, 11.32, 17.31], [-3.34, 5.56, 17.74], [1.02, 7.79, 17.62], [-0.16, 9.64, 18.24], [-0.9, 6.98, 18.36], [3.35, 5.36, 7.18], [-2.14, 9.21, 7.22], [-0.97, 10.99, 7.35], [-3.21, 6.92, 7.46], [1.12, 1.2, 7.77], [2.26, 3.03, 8.25], [2.17, 5.59, 9.25], [4.3, 4.32, 9.31], [-2.17, 8.19, 9.61], [-4.33, 6.96, 9.74], [2.2, 3.34, 10.64], [5.31, 5.22, 10.97], [3.16, 5.62, 11.55], [1.16, 1.64, 11.5], [-2.18, 9.71, 11.87], [-3.14, 7.3, 11.92], [-0.98, 11.48, 13.23], [2.14, 2.82, 13.27], [3.32, 4.63, 13.63], [-5.49, 6.93, 13.6], [-3.3, 7.31, 14.21], [-2.11, 9.2, 14.51], [4.32, 5.6, 15.38], [2.14, 4.35, 15.5], [-4.29, 8.26, 15.87], [-2.11, 6.93, 16.04], [-2.13, 9.59, 16.86], [3.24, 5.18, 17.27], [5.37, 5.72, 17.74], [-3.08, 7.83, 17.77], [2.43, 3.49, 18.47], [-5.18, 7.18, 17.87], [-0.96, 5.36, 7.18], [0.02, 2.96, 7.22], [1.19, 4.74, 7.35], [5.42, 6.92, 7.46], [3.28, 7.45, 7.77], [-2.06, 3.03, 8.25], [-2.15, 5.59, 9.25], [-0.02, 4.32, 9.31], [-0.01, 1.93, 9.61], [4.3, 6.96, 9.74], [-2.12, 3.34, 10.64], [0.99, 5.22, 10.97], [-1.16, 5.62, 11.55], [3.32, 7.9, 11.5], [-0.02, 3.45, 11.87], [-0.98, 1.04, 11.92], [1.18, 5.22, 13.22], [-2.17, 2.83, 13.25], [-1.0, 4.63, 13.62], [3.16, 6.93, 13.6], [5.32, 7.36, 14.18], [0.04, 2.98, 14.61], [-0.03, 5.58, 15.35], [-2.23, 4.32, 15.49], [4.27, 8.18, 15.9], [-0.01, 0.72, 15.92], [0.25, 3.25, 17.1], [-1.1, 5.08, 17.26], [1.07, 5.53, 17.58], [-0.94, 1.62, 17.87], [-2.23, 3.38, 17.86], [3.0, 7.08, 18.36], [-0.6, 3.66, 37.72], [1.01, 2.1, 37.01], [1.02, 3.66, 36.06], [-0.6, 2.1, 35.14], [1.01, 3.66, 34.26], [1.01, 2.1, 33.36], [-0.6, 3.66, 32.47], [1.01, 2.1, 31.56], [1.01, 3.66, 30.6], [-0.61, 2.1, 29.86], [1.01, 3.66, 28.0], [-0.61, 2.1, 27.27], [-0.6, 3.66, 26.3], [1.02, 2.1, 25.39], [-0.6, 3.67, 24.49], [-0.6, 2.1, 23.6], [-2.22, 3.67, 22.7], [-0.6, 2.1, 21.8], [-0.59, 3.69, 20.89], [-2.17, 2.13, 20.12], [2.63, 6.79, 37.72], [4.25, 5.22, 37.01], [4.25, 6.79, 36.06], [2.63, 5.22, 35.14], [4.25, 6.79, 34.26], [4.25, 5.22, 33.36], [2.63, 6.79, 32.47], [4.25, 5.23, 31.56], [4.25, 6.79, 30.6], [2.63, 5.23, 29.86], [4.25, 6.79, 28.0], [2.63, 5.23, 27.27], [2.63, 6.79, 26.3], [4.25, 5.23, 25.39], [2.63, 6.79, 24.49], [2.64, 5.22, 23.58], [1.02, 6.79, 22.69], [2.63, 5.22, 21.71], [2.66, 6.78, 20.79], [0.99, 5.25, 20.04], [5.87, 6.79, 37.72], [1.01, 11.48, 37.01], [-5.46, 6.79, 36.06], [-0.6, 11.48, 35.14], [-5.46, 6.79, 34.26], [1.01, 11.48, 33.36], [5.87, 6.79, 32.47], [1.01, 11.48, 31.56], [-5.46, 6.79, 30.6], [-0.61, 11.48, 29.86], [-5.46, 6.79, 28.0], [-0.61, 11.48, 27.27], [5.87, 6.79, 26.3], [1.02, 11.48, 25.39], [5.87, 6.78, 24.48], [-0.6, 11.47, 23.58], [4.25, 6.77, 22.68], [-0.6, 11.46, 21.73], [5.87, 6.77, 20.9], [4.26, 5.16, 20.0], [-3.84, 6.79, 37.72], [-2.22, 5.22, 37.01], [-2.22, 6.79, 36.06], [-3.84, 5.22, 35.14], [-2.22, 6.79, 34.26], [-2.22, 5.22, 33.36], [-3.84, 6.79, 32.47], [-2.22, 5.23, 31.56], [-2.22, 6.79, 30.6], [-3.84, 5.23, 29.86], [-2.22, 6.79, 28.0], [-3.84, 5.23, 27.27], [-3.84, 6.79, 26.3], [-2.22, 5.23, 25.39], [-3.84, 6.79, 24.48], [-3.84, 5.23, 23.59], [-5.46, 6.78, 22.68], [-3.84, 5.23, 21.73], [-3.85, 6.79, 20.87], [-5.46, 5.25, 19.95], [2.63, 3.66, 37.72], [-2.22, 8.35, 37.01], [-2.22, 9.92, 36.06], [-3.84, 8.35, 35.14], [-2.22, 9.92, 34.26], [-2.22, 8.35, 33.36], [2.63, 3.66, 32.47], [-2.22, 8.35, 31.56], [-2.22, 9.92, 30.6], [-3.84, 8.35, 29.86], [-2.22, 9.92, 28.0], [-3.84, 8.35, 27.27], [2.63, 3.66, 26.3], [-2.22, 8.35, 25.39], [2.64, 3.66, 24.49], [-3.84, 8.36, 23.58], [1.03, 3.67, 22.69], [-3.86, 8.36, 21.73], [2.6, 3.66, 20.77], [0.94, 2.09, 20.07], [-0.6, 9.91, 37.72], [1.01, 8.35, 37.01], [1.02, 9.92, 36.06], [-0.6, 8.35, 35.14], [1.01, 9.92, 34.26], [1.01, 8.35, 33.36], [-0.6, 9.92, 32.47], [1.01, 8.35, 31.56], [1.01, 9.92, 30.6], [-0.61, 8.35, 29.86], [1.01, 9.92, 28.0], [-0.61, 8.35, 27.27], [-0.6, 9.92, 26.3], [1.02, 8.35, 25.39], [-0.61, 9.92, 24.48], [-0.6, 8.35, 23.58], [-2.23, 9.92, 22.68], [-0.59, 8.36, 21.75], [-0.59, 9.91, 20.81], [-2.22, 8.41, 20.07], [2.63, 9.91, 37.72], [4.25, 8.35, 37.01], [-2.22, 3.66, 36.06], [2.63, 8.35, 35.14], [-2.22, 3.66, 34.26], [4.25, 8.35, 33.36], [2.63, 9.92, 32.47], [4.25, 8.35, 31.56], [-2.22, 3.66, 30.6], [2.63, 8.35, 29.86], [-2.22, 3.66, 28.0], [2.63, 8.35, 27.27], [2.63, 9.92, 26.3], [4.25, 8.35, 25.39], [2.63, 9.92, 24.49], [2.64, 8.35, 23.59], [1.02, 9.92, 22.68], [2.65, 8.34, 21.77], [2.63, 9.92, 20.88], [1.04, 8.33, 20.09], [-0.6, 6.79, 37.72], [1.01, 5.22, 37.01], [1.02, 6.79, 36.06], [-0.6, 5.22, 35.14], [1.01, 6.79, 34.26], [1.01, 5.22, 33.36], [-0.6, 6.79, 32.47], [1.01, 5.23, 31.56], [1.01, 6.79, 30.6], [-0.61, 5.23, 29.86], [1.01, 6.79, 28.0], [-0.61, 5.23, 27.27], [-0.6, 6.79, 26.3], [1.02, 5.23, 25.39], [-0.6, 6.79, 24.49], [-0.6, 5.24, 23.59], [-2.22, 6.8, 22.68], [-0.61, 5.25, 21.75], [-0.61, 6.8, 20.81], [-2.22, 5.18, 20.03]], "largest_force_eV_per_A": 0.025}, "run_times": ["structure search with the learned potential PET-MAD and D3 (256 atoms): 435 s on 16 vCPUs (AMD EPYC).", "r²SCAN+rVV10 relaxation of a slab in our DFT code, 2 runs (96 to 256 atoms): 115 to 1,291 s each on 16 vCPUs (Intel Xeon).", "r²SCAN+rVV10 single point of a slab in our DFT code (256 atoms): 557 s on 60 vCPUs (Intel Xeon).", "r²SCAN+rVV10 single point of a slab in our DFT code (96 atoms): 214 s on 16 vCPUs (Intel Xeon).", "r²SCAN+rVV10 relaxation of a slab in our DFT code (160 atoms): 777 s on 16 vCPUs (Intel Xeon).", "r²SCAN+rVV10 single point of a slab in our DFT code (160 atoms): 921 s on 16 vCPUs (Intel Xeon)."]}